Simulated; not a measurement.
{"series": "Ions by the loss of F from MoH2Fₙ, in the gas", "what_changes": "the number of F ligands, n", "about": "These values are gathered from the members' own records, and the series may have further members that aren't given here. A pair of members is compared in the methods that have both. The methods disagree on it if two put it in opposite orders, each by more than any stated margin, and it's otherwise too close to tell if one is within that margin. Signs are counted likewise. A percentage is null where the mean size is within the margin. Agreement between methods doesn't show that they're right.", "quantities": [{"quantity": "the threshold at 0 K of dissociative attachment, with the electron on what is lost, in eV", "methods_and_checks": ["A threshold is the least energy that an electron has to bring for the parts at rest, with no barrier or resonance calculated, and a negative one means that the step gives out energy. Single points in PySCF, in a triple-zeta basis with diffuse functions (quadruple zeta for CCSD(T)), on ωB97X-D3(BJ) structures, with a shared spin–orbit shift and, unless the value is vertical, zero-point energy. A member may never have been made. Each ion has the lowest form that any start reached. Other isomers weren't searched for, and may lie lower. Thresholds of attachment aren't checked against measurements."], "members": [{"member": "e⁻ + MoH2F → MoH2 + F⁻", "ωB97M-V": 1.9, "PBE0-D3(BJ)": 1.84, "r²SCAN-D4": 1.96, "B2GP-PLYP-D3(BJ)": 1.85, "CCSD(T)": 1.84}, {"member": "e⁻ + MoH2F2 → MoH2F + F⁻", "note": "The singlet of MoH2F2 lies too close to its triplet to be sure of its spin.", "ωB97M-V": 2.03, "PBE0-D3(BJ)": 2.03, "r²SCAN-D4": 2.16, "B2GP-PLYP-D3(BJ)": 2.02, "CCSD(T)": 2.03}, {"member": "e⁻ + MoH2F3 → MoH2F2 + F⁻", "note": "The singlet of MoH2F2 lies too close to its triplet to be sure of its spin.", "ωB97M-V": 0.98, "PBE0-D3(BJ)": 1.06, "r²SCAN-D4": 1.21, "B2GP-PLYP-D3(BJ)": 0.98, "CCSD(T)": 1.04}, {"member": "e⁻ + MoH2F4 → MoH2F3 + F⁻", "ωB97M-V": 0.23, "PBE0-D3(BJ)": 0.34, "r²SCAN-D4": 0.74, "B2GP-PLYP-D3(BJ)": 0.31, "CCSD(T)": 0.31}], "agreement": {"margin": 0.05, "all methods": {"on_each_member's_sign": {"agree": 4, "disagree": 0}, "on_each_pair's_order": {"agree": 6, "disagree": 0}}, "PBE0-D3(BJ) against ωB97M-V": {"on_each_member's_sign": {"agree": 4, "disagree": 0}, "on_each_pair's_order": {"agree": 6, "disagree": 0}, "mean_difference": 0.0325, "mean_absolute_difference_as_percent_of_the_mean_size": 4.9, "mean_absolute_difference_in_changes_between_members_as_percent_of_their_mean_size": 9.3}, "r²SCAN-D4 against ωB97M-V": {"on_each_member's_sign": {"agree": 4, "disagree": 0}, "on_each_pair's_order": {"agree": 6, "disagree": 0}, "mean_difference": 0.233, "mean_absolute_difference_as_percent_of_the_mean_size": 18.1, "mean_absolute_difference_in_changes_between_members_as_percent_of_their_mean_size": 22.9}, "B2GP-PLYP-D3(BJ) against ωB97M-V": {"on_each_member's_sign": {"agree": 4, "disagree": 0}, "on_each_pair's_order": {"agree": 6, "disagree": 0}, "mean_difference": 0.005, "mean_absolute_difference_as_percent_of_the_mean_size": 2.7, "mean_absolute_difference_in_changes_between_members_as_percent_of_their_mean_size": 6.3}, "CCSD(T) against ωB97M-V": {"on_each_member's_sign": {"agree": 4, "disagree": 0}, "on_each_pair's_order": {"agree": 6, "disagree": 0}, "mean_difference": 0.02, "mean_absolute_difference_as_percent_of_the_mean_size": 3.9, "mean_absolute_difference_in_changes_between_members_as_percent_of_their_mean_size": 7.6}}}, {"quantity": "the threshold at 0 K of dissociative ionisation, in eV", "methods_and_checks": ["A threshold is the least energy that an electron has to bring for the parts at rest, with no barrier or resonance calculated, and a negative one means that the step gives out energy. Single points in PySCF, in a triple-zeta basis with diffuse functions (quadruple zeta for CCSD(T)), on ωB97X-D3(BJ) structures, with a shared spin–orbit shift and, unless the value is vertical, zero-point energy. A member may never have been made. Each ion has the lowest form that any start reached. Other isomers weren't searched for, and may lie lower. The check that follows covers only the members that are marked as within it. On 16 measured thresholds of dissociative ionisation (of halomethanes, three hydrides and three carbonyls), ωB97M-V is off by a mean of 0.25 eV (2.1%), which passes the limit of 3% that was set beforehand, as do its trends."], "members": [{"member": "e⁻ + MoH2F → MoH2⁺ (rearranged) + F + 2 e⁻", "note": "MoH2⁺ has 1 new H–H contact at a bonding distance (0.77 Å). So this value isn't comparable with an intact ion's.", "ωB97M-V": 12.23, "PBE0-D3(BJ)": 12.17, "r²SCAN-D4": 12.57, "B2GP-PLYP-D3(BJ)": 12.16, "CCSD(T)": 12.2}, {"member": "e⁻ + MoH2F2 → MoH2F⁺ (rearranged) + F + 2 e⁻", "note": "MoH2F⁺ has 1 new H–H contact at a bonding distance (0.77 Å). So this value isn't comparable with an intact ion's. The singlet of MoH2F2 lies too close to its triplet to be sure of its spin.", "ωB97M-V": 13.5, "PBE0-D3(BJ)": 13.44, "r²SCAN-D4": 13.88, "B2GP-PLYP-D3(BJ)": 13.46, "CCSD(T)": 13.52}, {"member": "e⁻ + MoH2F3 → MoH2F2⁺ (rearranged) + F + 2 e⁻", "note": "MoH2F2⁺ has 1 new H–H contact at a bonding distance (0.89 Å). So this value isn't comparable with an intact ion's.", "ωB97M-V": 13.19, "PBE0-D3(BJ)": 13.28, "r²SCAN-D4": 13.56, "B2GP-PLYP-D3(BJ)": 13.26, "CCSD(T)": 13.33}, {"member": "e⁻ + MoH2F4 → MoH2F3⁺ (rearranged) + F + 2 e⁻", "note": "MoH2F3⁺ has 1 new H–H contact at a bonding distance (0.79 Å). So this value isn't comparable with an intact ion's.", "ωB97M-V": 12.34, "PBE0-D3(BJ)": 12.31, "r²SCAN-D4": 12.79, "B2GP-PLYP-D3(BJ)": 12.4, "CCSD(T)": 12.52}], "agreement": {"margin": 0.05, "all methods": {"on_each_member's_sign": {"agree": 4, "disagree": 0}, "on_each_pair's_order": {"agree": 6, "disagree": 0}}, "PBE0-D3(BJ) against ωB97M-V": {"on_each_member's_sign": {"agree": 4, "disagree": 0}, "on_each_pair's_order": {"agree": 6, "disagree": 0}, "mean_difference": -0.015, "mean_absolute_difference_as_percent_of_the_mean_size": 0.5, "mean_absolute_difference_in_changes_between_members_as_percent_of_their_mean_size": 10.3}, "r²SCAN-D4 against ωB97M-V": {"on_each_member's_sign": {"agree": 4, "disagree": 0}, "on_each_pair's_order": {"agree": 6, "disagree": 0}, "mean_difference": 0.385, "mean_absolute_difference_as_percent_of_the_mean_size": 3.0, "mean_absolute_difference_in_changes_between_members_as_percent_of_their_mean_size": 7.3}, "B2GP-PLYP-D3(BJ) against ωB97M-V": {"on_each_member's_sign": {"agree": 4, "disagree": 0}, "on_each_pair's_order": {"agree": 6, "disagree": 0}, "mean_difference": 0.005, "mean_absolute_difference_as_percent_of_the_mean_size": 0.5, "mean_absolute_difference_in_changes_between_members_as_percent_of_their_mean_size": 11.2}, "CCSD(T) against ωB97M-V": {"on_each_member's_sign": {"agree": 4, "disagree": 0}, "on_each_pair's_order": {"agree": 6, "disagree": 0}, "mean_difference": 0.0775, "mean_absolute_difference_as_percent_of_the_mean_size": 0.7, "mean_absolute_difference_in_changes_between_members_as_percent_of_their_mean_size": 16.1}}}, {"quantity": "the threshold at 0 K of dissociative attachment, with the electron on what remains, in eV", "methods_and_checks": ["A threshold is the least energy that an electron has to bring for the parts at rest, with no barrier or resonance calculated, and a negative one means that the step gives out energy. Single points in PySCF, in a triple-zeta basis with diffuse functions (quadruple zeta for CCSD(T)), on ωB97X-D3(BJ) structures, with a shared spin–orbit shift and, unless the value is vertical, zero-point energy. A member may never have been made. Each ion has the lowest form that any start reached. Other isomers weren't searched for, and may lie lower. Thresholds of attachment aren't checked against measurements."], "members": [{"member": "e⁻ + MoH2F → MoH2⁻ + F", "ωB97M-V": 4.22, "PBE0-D3(BJ)": 4.07, "r²SCAN-D4": 4.28, "B2GP-PLYP-D3(BJ)": 4.27, "CCSD(T)": 4.11}, {"member": "e⁻ + MoH2F2 → MoH2F⁻ + F", "note": "The singlet of MoH2F2 lies too close to its triplet to be sure of its spin.", "ωB97M-V": 3.95, "PBE0-D3(BJ)": 3.84, "r²SCAN-D4": 4.08, "B2GP-PLYP-D3(BJ)": 3.99, "CCSD(T)": 3.86}, {"member": "e⁻ + MoH2F3 → MoH2F2⁻ + F", "note": "The doublet of MoH2F2⁻ lies too close to its quartet to be sure of its spin.", "ωB97M-V": 2.9, "PBE0-D3(BJ)": 2.93, "r²SCAN-D4": 3.21, "B2GP-PLYP-D3(BJ)": 2.98, "CCSD(T)": 2.93}, {"member": "e⁻ + MoH2F4 → MoH2F3⁻ + F", "note": "CCSD(T) is unsure, since its triples move it by 0.63 eV for this value.", "ωB97M-V": 1.34, "PBE0-D3(BJ)": 1.47, "r²SCAN-D4": 1.98, "B2GP-PLYP-D3(BJ)": 1.5, "CCSD(T)": 1.44}], "agreement": {"margin": 0.05, "all methods": {"on_each_member's_sign": {"agree": 4, "disagree": 0}, "on_each_pair's_order": {"agree": 6, "disagree": 0}}, "PBE0-D3(BJ) against ωB97M-V": {"on_each_member's_sign": {"agree": 4, "disagree": 0}, "on_each_pair's_order": {"agree": 6, "disagree": 0}, "mean_difference": -0.025, "mean_absolute_difference_as_percent_of_the_mean_size": 3.4, "mean_absolute_difference_in_changes_between_members_as_percent_of_their_mean_size": 10.1}, "r²SCAN-D4 against ωB97M-V": {"on_each_member's_sign": {"agree": 4, "disagree": 0}, "on_each_pair's_order": {"agree": 6, "disagree": 0}, "mean_difference": 0.285, "mean_absolute_difference_as_percent_of_the_mean_size": 9.2, "mean_absolute_difference_in_changes_between_members_as_percent_of_their_mean_size": 19.8}, "B2GP-PLYP-D3(BJ) against ωB97M-V": {"on_each_member's_sign": {"agree": 4, "disagree": 0}, "on_each_pair's_order": {"agree": 6, "disagree": 0}, "mean_difference": 0.0825, "mean_absolute_difference_as_percent_of_the_mean_size": 2.7, "mean_absolute_difference_in_changes_between_members_as_percent_of_their_mean_size": 4.0}, "CCSD(T) against ωB97M-V": {"on_each_member's_sign": {"agree": 4, "disagree": 0}, "on_each_pair's_order": {"agree": 6, "disagree": 0}, "mean_difference": -0.0175, "mean_absolute_difference_as_percent_of_the_mean_size": 2.7, "mean_absolute_difference_in_changes_between_members_as_percent_of_their_mean_size": 7.7}}}]}